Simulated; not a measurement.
{"formula": "ZrSe2", "space_group": "P-3m1", "property": "relaxed structure and ground state", "method": {"name": "rev-vdW-DF2", "program": "VASP 6.6.1", "in_general": "The crystal is relaxed with density functional theory in VASP, a plane-wave PAW code, using rev-vdW-DF2, a nonlocal van der Waals functional, with spin. DFT starts from a learned potential's guess (PET-MAD or PET-OMat) where that lies near the starting structure, and from the starting structure too where the guess goes far. A few collinear magnetic orders are tried wherever a moment survives, and the relaxation keeps the starting symmetry unless such an order lowers it. All this is at 0 K, for perfectly ordered crystals, without zero-point energy, spin–orbit coupling or a Hubbard U. VASP gives the energies, forces and stresses, and our own optimiser moves the atoms and the cell, with the stress corrected for the finite cutoff."}, "values": {"volume_Å3_per_atom": 25.15, "density_g_per_cm3": 5.48, "formation_energy_eV_per_atom": -1.368, "band_gap_eV": 0.17, "least_direct_gap_eV": 1.01, "magnetic_order": "none"}, "structure": {"cell": {"a": 3.765, "c": 6.145}, "sites": [["Zr", "1a", 0, 0, 0], ["Se", "2d", "1/3", "2/3", 0.2595]], "relaxed_in": "rev-vdW-DF2", "starting_structure": "a calculated one from the Materials Project", "before_relaxation": {"space_group": "P-3m1", "cell": {"a": 3.811, "c": 6.4}, "sites": [["Zr", "1a", 0, 0, 0], ["Se", "2d", "1/3", "2/3", 0.2441]]}}, "notes_on_the_results": {"notes": ["Relaxed ZrSe₂: space group P-3m1, 3 atoms in the primitive cell, 25.15 Å³ per atom, 5.48 g/cm³", "Neighbours: Zr has 6 Se at 2.70 Å [ZrSe₆ octahedron]. Se has 3 Zr at 2.70 Å. The shortest Zr–Zr distance is 3.76 Å.", "The strongest bonds, judged by their lengths, form layers, and the shortest contact between those is Se–Se at 3.67 Å.", "Formation energy: −1.368 eV per atom, from hcp Zr (space group P6_3/mmc) and trigonal Se (space group P3_121).", "Magnetism: no moments survive from a start with parallel spins.", "Band gap (rev-vdW-DF2): 0.17 eV, indirect, from Γ to L. The least direct gap is 1.01 eV, at Γ."]}, "run_times": {"this_calculation": ["VASP, rev-vdW-DF2 single point, 2 runs (3 atoms): 16 s (75 k-points, spin-polarised, light settings) and 25 s (288 k-points) on 16 vCPUs (Intel Xeon).", "The learned potential PET-OMat, finite-difference Hessian to precondition DFT's relaxation, 3 runs (3 atoms): 10 to 11 s each on 4 vCPUs (AMD EPYC), summing to 31 s.", "VASP, rev-vdW-DF2 relaxation, 3 runs (3 atoms): from 44 s (144 k-points, 3 steps) to 60 s (144 k-points, 5 steps) on 16 vCPUs, summing to 2.5 min.", "VASP, rev-vdW-DF2 single point with band energies (3 atoms, 288 k-points, bands at 248 k-points): 56 s on 16 vCPUs (Intel Xeon).", "Together these used 68 vCPU-minutes."]}}